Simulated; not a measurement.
{"formula": "CaLa2PdO6", "space_group": "P2_1/c", "property": "band gap under pressure", "method": {"name": "r²SCAN, from cells of slightly less and more volume with the shape and atoms relaxed, at 0 K", "program": "dft", "known_error": "In our tests of r²SCAN on nine mostly stiff crystals without moments, the gap's dE/d ln V was on average 1.0 eV from the measured one and its dE/dP 7 meV per GPa, though a soft crystal's error per GPa can be many times that."}, "notes": ["The remaining notes are on the crystal's structure and ground state.", "In our tests on compounds of Rh, Ir, Pd, Pt or Au with oxygen or a halogen, the gap in r²SCAN was typically 30 to 50% narrower than HSE06's, which may itself be too wide."], "values": {"gap_slope_with_pressure_meV_per_GPa": 22.7, "gap_slope_with_log_volume_eV": -3.33, "least_direct_gap_slope_with_log_volume_eV": -3.43, "hydrostatic_bulk_modulus_GPa": 147}, "structure": {"cell": {"a": 5.681, "b": 5.91, "c": 9.891, "beta": 124.59}, "sites": [["Ca", "2a", 0, 0, 0], ["La", "4e", 0.2649, 0.0558, 0.749], ["Pd", "2d", 0.5, 0, 0.5], ["O", "4e", 0.1606, 0.0402, 0.267], ["O", "4e", 0.266, 0.6868, 0.0523], ["O", "4e", 0.379, 0.2171, 0.06]], "relaxed_in": "r²SCAN", "starting_structure": "a calculated one from the Alexandria database"}, "ground_state": {"method": "r²SCAN", "program": "dft", "energy_above_hull_meV_per_atom": 0, "band_gap_eV": 2.28, "magnetic_order": "none"}, "notes_on_the_results": {"notes": ["With 2% less and more volume (steps of 0.02 in ln V), and the shape and atoms relaxed, the pressure changes by +3.07 and −2.80 GPa, which is a bulk modulus of 147 GPa. Each 1% of volume changes a by 0.28%, b by 0.36% and c by 0.32%, and the angles too.", "The r²SCAN gap changes by +68 meV when squeezed and by −65 meV when stretched, so dE/d ln V is −3.33 eV and dE/dP is 22.7 meV per GPa.", "The least direct gap changes by +71 meV when squeezed and by −67 meV when stretched, so its dE/d ln V is −3.43 eV and its dE/dP is 23.4 meV per GPa."]}, "run_times": {"this_property": ["r²SCAN relaxation in a fixed cell, 9 runs (20 atoms, 150 k-points): from 15 s (1 step) to 43 s (4 steps) on 16 vCPUs (AMD EPYC), summing to 3.7 min.", "r²SCAN single point with band energies, 3 runs (20 atoms, 36 k-points, bands at 60 k-points): 12 to 13 s each on 16 vCPUs (AMD EPYC), summing to 37 s.", "Together these used 70 vCPU-minutes."]}}